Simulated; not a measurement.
{"material": "amorphous SiO₂/largely crystalline HfO₂ with an oxide layer of 50% Ho and 50% W", "family": "dipole layers between amorphous silica and largely crystalline hafnia", "design": {"dopant": "W", "codopant": "Ho", "share": 50}, "added_cations_1e14_per_cm2": {"Ho": 3.63, "W": 3.63}, "method": "Learned potentials made this structure. NEP89 quenched the two films, and PET-MAD relaxed them, and then, with every mass set to 25 u, melted the middle of the stack at 5000 K, held it at 3200 K for 4.5 ps, cooled it to 1400 K in 9 ps and then to 100 K, and relaxed it. r²SCAN in our DFT code at 500 eV (PAW, Γ point, dipole correction) then relaxed it for up to 12 steps, towards 0.12 eV/Å. Atoms tagged 0 stayed where the potentials put them, and those tagged 2 moved as one body. The undoped stacks' and crystalline oxides' values were calculated beforehand in our DFT code, with the same PAW files. A threshold shift is the vacuum step of a blank, which is the same stack with a layer of HfO₂, less this stack's. The learned potential is poor for open 4f shells, so it melted Y in place of Ho, and only the DFT relaxation tells the two apart. There Ho is trivalent, with its 4f electrons held in the core, so their levels are left out of the gap.", "check_against_measurements": "This method missed its check: for six elements, differences between mean shifts were 0.32 V off, where 0.25 was allowed and predicting no change gives 0.44. That supports a large change's direction, and not its size. The other quantities are unchecked. No measured shift was compared for Ho. No measured shift was compared for W.", "limits": "There is no silicon channel, gate metal or fixed charge, and the layer was put at the interface by hand. The potentials have no explicit long-range electrostatics. PET-MAD's energies favour large dipoles more than r²SCAN's do, so it probably exaggerates differences between layers. The slab's free faces can set its gap. The melt's height is fixed by an assumed volume for each oxide, which the added thickness mostly repeats.", "note": "This is one small glass. Its step scatters from glass to glass by 0.6 to 1.2 V, depending on the layer, so only the mean of many is a prediction. A state's shares are as our DFT code divides it among the atoms, and another division would give other shares.", "caution": "Some of these results are doubtful; see the notes after them.", "zero_of_the_shifts": "The blank only adds HfO₂ to HfO₂, which should shift nothing, yet its vacuum step lies 0.26 ± 0.05 V from that of the stack with no layer, for an unknown cause. So the zero of these shifts is unsure by about that much, and those from the blank were mostly more negative than the measured ones. This layer's mean shift is negative from the blank and positive from the stack with no layer, so the calculation doesn't show which way it moves a threshold.", "threshold_shift_of_all_cells_V": {"mean": -0.226, "standard_error": 0.082, "cells": 126, "mean_from_the_stack_with_no_layer": 0.037}, "r2SCAN": {"vacuum_step_hafnia_less_silica_eV": -1.837, "slab_gap_eV": 3.529, "highest_filled_state_shares": {"O": 0.95, "Si": 0.02, "Hf": 0.01, "Ho": 0.01, "W": 0.01}, "lowest_empty_state_shares": {"O": 0.37, "Si": 0.0, "Hf": 0.02, "Ho": 0.01, "W": 0.58}, "threshold_shift_V": -0.549, "largest_force_left_eV_per_angstrom": 0.104, "dopants": {"Ho": {"effective_coordination_number": 5.26, "oxygen_bond_angstrom": 2.231, "share_of_its_oxygens_on_Si": 0.47, "share_of_its_oxygens_on_Hf": 0.32}, "W": {"effective_coordination_number": 4.47, "oxygen_bond_angstrom": 1.831, "share_of_its_oxygens_on_Si": 0.11, "share_of_its_oxygens_on_Hf": 0.44}}, "Si_O_Si_bridges": 42, "oxygens_on_one_Si": 12, "O_O_bonds": 0}, "structure_from_the_learned_potentials": {"cell_angstrom": [10.5, 10.5, 30.0], "elements": "O Si Si Si O O O Si O O O Si Si O Si O Si Si Si O Si O O Si O O O Si Si O O O O O Si O O Si O O Si O O O O Si O O Si O O O O Si O Si O O O Si Si O O Si O O O O O O O O Hf O O Hf O O O O Hf O O Hf Hf O Hf O O O Hf O Hf O O O O O Hf O Hf O O O Hf O O Hf O O Hf Hf O O Hf O O O O Hf Hf O O O O Hf O Hf O O Hf O O O Hf O O O Hf O Hf O O Hf Ho Ho O O O O Ho O O O O W O O O O O O O O W Ho O W W O", "tags": "11100011111001000110111001011001110001011000001100101011000001110010000121212211121221122211111221212111221211112122221122111122221211222222112111111111111111111111111111", "positions_angstrom": [[5.26, 4.246, 14.591], [6.007, 5.103, 13.393], [6.729, 6.974, 9.098], [1.159, 3.825, 5.95], [6.919, 7.622, 5.966], [6.469, 1.469, 6.187], [10.381, 4.218, 9.931], [0.727, 4.225, 11.388], [1.777, 3.389, 19.039], [10.276, 9.675, 15.19], [4.339, 9.344, 10.941], [8.874, 3.632, 6.275], [10.361, 4.846, 8.451], [3.751, 3.103, 12.427], [3.841, 4.795, 5.754], [1.033, 4.197, 7.537], [7.846, 0.888, 6.864], [8.077, 0.818, 10.025], [3.299, 10.246, 10.118], [4.77, 3.497, 5.355], [9.266, 10.144, 13.943], [9.715, 0.589, 10.141], [4.691, 0.752, 13.195], [8.081, 8.376, 6.849], [1.217, 0.791, 8.187], [8.882, 8.736, 13.182], [1.856, 8.238, 7.367], [4.739, 9.735, 13.746], [0.489, 10.438, 9.394], [8.982, 2.022, 6.569], [10.392, 9.069, 8.819], [4.96, 5.246, 12.099], [6.169, 7.674, 10.457], [10.036, 0.712, 13.034], [2.26, 1.358, 7.084], [3.602, 4.779, 7.353], [3.718, 9.927, 8.577], [0.693, 1.848, 13.12], [2.317, 4.683, 5.161], [7.056, 10.206, 10.721], [3.774, 4.345, 11.407], [7.567, 8.204, 8.409], [1.594, 2.268, 5.935], [10.159, 4.002, 5.324], [4.715, 6.122, 5.432], [6.066, 3.047, 6.238], [6.445, 6.54, 13.981], [3.538, 1.205, 10.794], [0.318, 7.854, 7.843], [0.245, 6.421, 8.616], [1.719, 9.979, 10.367], [8.157, 9.908, 6.308], [0.321, 2.891, 14.261], [4.162, 3.597, 8.295], [0.806, 2.642, 11.681], [5.935, 9.112, 11.104], [7.372, 3.883, 5.713], [3.384, 2.216, 7.896], [7.768, 0.681, 8.45], [3.17, 9.232, 7.201], [5.41, 7.195, 6.442], [4.147, 3.998, 9.862], [7.522, 5.7, 9.608], [3.503, 1.523, 12.402], [5.585, 6.609, 7.957], [2.811, 0.039, 6.307], [7.765, 2.264, 10.593], [9.612, 7.793, 6.722], [8.996, 4.578, 7.598], [4.389, 8.449, 6.51], [5.712, 3.369, 7.81], [2.152, 1.138, 13.201], [4.203, 0.006, 24.41], [8.097, 8.376, 16.09], [5.676, 0.007, 23.025], [8.458, 10.416, 20.655], [2.911, 8.764, 24.782], [8.196, 7.006, 22.831], [7.83, 0.019, 14.574], [4.69, 0.149, 19.284], [0.632, 8.888, 19.363], [8.199, 3.506, 22.832], [9.599, 1.79, 20.907], [4.204, 3.507, 24.413], [6.788, 5.26, 23.317], [4.24, 8.796, 20.919], [8.423, 6.918, 20.771], [5.671, 7.008, 23.023], [0.104, 1.756, 24.833], [0.104, 8.758, 24.836], [0.523, 1.648, 19.364], [0.489, 4.507, 16.436], [8.58, 3.542, 20.721], [7.202, 7.005, 19.18], [2.212, 5.286, 21.151], [2.95, 0.008, 22.824], [5.351, 8.756, 24.838], [9.587, 8.555, 20.676], [9.455, 3.506, 24.413], [9.498, 3.004, 18.673], [1.537, 5.261, 23.311], [2.088, 7.593, 18.938], [3.941, 6.384, 15.453], [1.733, 1.801, 21.106], [1.541, 1.759, 23.31], [0.42, 7.01, 23.02], [3.09, 4.938, 17.542], [6.791, 1.757, 23.318], [1.708, 8.814, 21.195], [4.669, 3.728, 19.596], [5.728, 8.704, 19.516], [2.952, 7.146, 20.643], [5.675, 3.508, 23.026], [6.966, 5.192, 21.153], [1.54, 8.759, 23.308], [0.424, 0.008, 23.019], [0.102, 5.258, 24.836], [5.349, 5.258, 24.839], [6.34, 1.89, 17.525], [2.987, 3.465, 20.708], [9.453, 7.008, 24.413], [8.202, 0.001, 22.832], [4.668, 6.663, 19.72], [5.307, 8.678, 17.588], [7.051, 1.69, 21.108], [5.696, 1.85, 19.635], [2.948, 3.509, 22.829], [9.458, 0.005, 24.412], [8.162, 5.26, 24.786], [8.164, 1.759, 24.787], [7.283, 8.3, 14.259], [2.908, 5.263, 24.782], [8.135, 3.837, 16.147], [9.847, 0.026, 19.127], [6.789, 8.757, 23.316], [2.944, 7.017, 22.827], [0.423, 3.51, 23.02], [2.912, 1.76, 24.781], [4.2, 7.009, 24.411], [5.352, 1.757, 24.839], [3.215, 0.046, 20.72], [2.212, 4.906, 11.35], [8.162, 8.757, 24.789], [6.01, 5.318, 19.29], [3.626, 8.401, 16.167], [6.978, 10.185, 16.774], [3.131, 3.291, 15.801], [1.877, 0.037, 19.179], [5.587, 9.44, 15.134], [7.419, 4.389, 13.035], [8.18, 4.266, 10.986], [7.078, 8.75, 21.208], [8.74, 1.192, 16.854], [3.364, 9.056, 14.114], [5.744, 5.021, 17.232], [1.764, 3.525, 17.077], [9.531, 5.266, 20.619], [9.757, 6.61, 15.095], [4.239, 1.805, 21.077], [7.212, 3.525, 19.152], [7.177, 10.262, 19.11], [9.991, 7.984, 17.874], [10.08, 4.894, 12.296], [5.899, 8.995, 12.757], [4.341, 4.824, 16.134], [9.477, 4.514, 14.446], [1.09, 1.878, 17.227], [8.073, 2.681, 17.465], [10.188, 8.036, 16.074], [1.462, 7.908, 16.139]]}, "structure_after_r2SCAN": {"cell_angstrom": [10.5, 10.5, 30.0], "elements": "O Si Si Si O O O Si O O O Si Si O Si O Si Si Si O Si O O Si O O O Si Si O O O O O Si O O Si O O Si O O O O Si O O Si O O O O Si O Si O O O Si Si O O Si O O O O O O O O Hf O O Hf O O O O Hf O O Hf Hf O Hf O O O Hf O Hf O O O O O Hf O Hf O O O Hf O O Hf O O Hf Hf O O Hf O O O O Hf Hf O O O O Hf O Hf O O Hf O O O Hf O O O Hf O Hf O O Hf Ho Ho O O O O Ho O O O O W O O O O O O O O W Ho O W W O", "tags": "11100011111001000110111001011001110001011000001100101011000001110010000121212211121221122211111221212111221211112122221122111122221211222222112111111111111111111111111111", "positions_angstrom": [[5.24, 4.25, 14.579], [6.001, 5.09, 13.381], [6.732, 6.97, 9.094], [1.159, 3.825, 5.95], [6.919, 7.622, 5.966], [6.469, 1.469, 6.187], [10.367, 4.221, 9.934], [0.712, 4.211, 11.39], [1.78, 3.307, 19.006], [10.287, 9.634, 15.182], [4.341, 9.365, 10.948], [8.874, 3.632, 6.275], [10.361, 4.846, 8.451], [3.75, 3.103, 12.423], [3.841, 4.795, 5.754], [1.033, 4.197, 7.537], [7.846, 0.888, 6.864], [8.081, 0.822, 10.022], [3.295, 10.251, 10.113], [4.77, 3.497, 5.355], [9.294, 10.093, 13.924], [9.717, 0.6, 10.131], [4.699, 0.755, 13.174], [8.081, 8.376, 6.849], [1.217, 0.791, 8.187], [8.9, 8.679, 13.177], [1.856, 8.238, 7.367], [4.765, 9.74, 13.724], [0.488, 10.438, 9.391], [8.982, 2.022, 6.569], [10.392, 9.069, 8.819], [4.951, 5.248, 12.093], [6.144, 7.677, 10.436], [10.069, 0.638, 12.994], [2.26, 1.358, 7.084], [3.602, 4.779, 7.353], [3.718, 9.927, 8.577], [0.68, 1.815, 13.092], [2.317, 4.683, 5.161], [7.072, 10.196, 10.716], [3.761, 4.345, 11.405], [7.567, 8.204, 8.409], [1.594, 2.268, 5.935], [10.159, 4.002, 5.324], [4.715, 6.122, 5.432], [6.066, 3.047, 6.238], [6.445, 6.528, 13.958], [3.528, 1.214, 10.78], [0.318, 7.854, 7.843], [0.245, 6.421, 8.616], [1.719, 9.977, 10.364], [8.157, 9.908, 6.308], [0.266, 2.845, 14.232], [4.162, 3.597, 8.295], [0.797, 2.625, 11.663], [5.938, 9.115, 11.085], [7.372, 3.883, 5.713], [3.384, 2.216, 7.896], [7.768, 0.681, 8.45], [3.17, 9.232, 7.201], [5.41, 7.195, 6.442], [4.127, 4.0, 9.861], [7.523, 5.701, 9.63], [3.502, 1.525, 12.388], [5.585, 6.609, 7.957], [2.811, 0.039, 6.307], [7.761, 2.26, 10.614], [9.612, 7.793, 6.722], [8.996, 4.578, 7.598], [4.389, 8.449, 6.51], [5.712, 3.369, 7.81], [2.155, 1.139, 13.191], [4.164, -0.036, 24.406], [8.104, 8.335, 16.067], [5.636, -0.035, 23.021], [8.418, 10.371, 20.644], [2.871, 8.722, 24.778], [8.156, 6.964, 22.826], [7.858, -0.019, 14.55], [4.662, 0.113, 19.293], [0.597, 8.836, 19.368], [8.159, 3.464, 22.828], [9.558, 1.754, 20.893], [4.164, 3.465, 24.408], [6.748, 5.218, 23.312], [4.206, 8.75, 20.901], [8.38, 6.877, 20.766], [5.631, 6.966, 23.018], [0.065, 1.714, 24.829], [0.064, 8.716, 24.831], [0.494, 1.598, 19.347], [0.466, 4.43, 16.404], [8.542, 3.504, 20.717], [7.17, 6.966, 19.169], [2.175, 5.236, 21.15], [2.91, -0.034, 22.82], [5.312, 8.714, 24.834], [9.55, 8.506, 20.678], [9.416, 3.464, 24.409], [9.468, 2.978, 18.658], [1.497, 5.219, 23.307], [2.026, 7.515, 18.961], [3.944, 6.39, 15.495], [1.688, 1.757, 21.1], [1.501, 1.717, 23.305], [0.38, 6.968, 23.016], [3.061, 4.876, 17.52], [6.751, 1.715, 23.314], [1.675, 8.771, 21.194], [4.644, 3.712, 19.633], [5.695, 8.671, 19.493], [2.925, 7.093, 20.637], [5.636, 3.466, 23.022], [6.927, 5.16, 21.148], [1.5, 8.717, 23.304], [0.385, -0.033, 23.015], [0.062, 5.216, 24.831], [5.309, 5.216, 24.834], [6.326, 1.843, 17.525], [2.942, 3.42, 20.7], [9.414, 6.966, 24.408], [8.162, -0.041, 22.828], [4.63, 6.626, 19.688], [5.301, 8.679, 17.556], [7.005, 1.643, 21.099], [5.652, 1.826, 19.634], [2.908, 3.467, 22.824], [9.418, -0.037, 24.408], [8.122, 5.218, 24.782], [8.125, 1.717, 24.783], [7.289, 8.289, 14.239], [2.868, 5.221, 24.778], [8.121, 3.788, 16.116], [9.814, -0.02, 19.135], [6.749, 8.716, 23.312], [2.904, 6.975, 22.822], [0.383, 3.468, 23.016], [2.872, 1.718, 24.777], [4.161, 6.967, 24.407], [5.312, 1.715, 24.834], [3.18, -0.002, 20.712], [2.195, 4.896, 11.362], [8.122, 8.715, 24.784], [5.982, 5.287, 19.278], [3.633, 8.418, 16.123], [7.0, 10.139, 16.763], [3.119, 3.251, 15.766], [1.842, -0.016, 19.171], [5.606, 9.448, 15.118], [7.409, 4.368, 13.018], [8.186, 4.253, 10.984], [7.034, 8.709, 21.2], [8.722, 1.153, 16.85], [3.394, 9.049, 14.089], [5.726, 4.968, 17.23], [1.747, 3.451, 17.036], [9.486, 5.228, 20.618], [9.808, 6.541, 15.114], [4.194, 1.762, 21.07], [7.179, 3.482, 19.145], [7.161, 10.201, 19.087], [9.969, 7.94, 17.87], [10.056, 4.859, 12.303], [5.915, 8.995, 12.74], [4.319, 4.804, 16.13], [9.446, 4.479, 14.429], [1.071, 1.807, 17.208], [8.05, 2.644, 17.449], [10.196, 7.994, 16.075], [1.477, 7.928, 16.174]]}, "notes_on_the_results": {"known_limit": "Where our DFT code holds a lanthanide's 4f shell in the core, it uses pslibrary's PAW files with an added f projector. That projector was set by agreement with VASP, so a repeat in VASP isn't wholly independent. "}, "run_times": ["melt and quench of 2 cells with the learned potential PET-MAD, 64 runs (170 atoms): 2,266 to 6,085 s each on 4 vCPUs (AMD EPYC, Intel Xeon).", "r²SCAN relaxation in our DFT code, 127 runs (170 atoms): 151 to 2,371 s each on 16 vCPUs (AMD EPYC, Intel Xeon).", "HSE06 single point in our DFT code, 4 runs (170 atoms): 523 to 592 s each on 16 vCPUs (AMD EPYC)."]}